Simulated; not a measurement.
{"formula": "FrRbH2", "space_group": "P4/mmm", "property": "electric field gradients and quadrupole couplings", "method": {"name": "r²SCAN+rVV10", "program": "dft", "known_error": "In our tests on 74 crystals, 83 quadrupole couplings of various elements lay typically 10% from the measured ones, and within 25% four times in five, though small ones can be far off."}, "notes": ["The gradients are for atoms at rest. Vzz is the tensor's principal value of largest size. A coupling is the size of eQVzz/h, for the isotope's tabulated quadrupole moment Q (Stone, IAEA, INDC(NDS)-0833, 2021). A site's number counts its element's sites in the structure's order.", "We haven't compared a gradient at Fr with measurement, so the known error doesn't cover it.", "Our tests had no ²H.", "The values leave out spin–orbit coupling.", "The remaining notes are on the crystal's structure and ground state.", "Nearly all the compounds of Fr from which the hull is built are copies of like elements' compounds, so a missing competing phase is likelier than usual.", "The gap in r²SCAN+rVV10 is typically 20 to 30% too narrow, by our tests."], "values": {"sites": {"Fr": {"Vzz_1e21_V_per_m2": 0.137, "asymmetry": 0.0}, "Rb": {"Vzz_1e21_V_per_m2": 0.33, "asymmetry": 0.0, "Vzz_axis": "along c (towards a neighbouring H)", "isotope": "87Rb", "quadrupole_coupling_size_MHz": 1.07, "highest_NQR_line_MHz": 0.537}, "H1": {"Vzz_1e21_V_per_m2": 0.023, "asymmetry": 0.0, "isotope": "2H", "quadrupole_coupling_size_MHz": 0.0016, "highest_NQR_line_MHz": 0.0012}, "H2": {"Vzz_1e21_V_per_m2": -0.027, "asymmetry": 0.0, "isotope": "2H", "quadrupole_coupling_size_MHz": 0.0019, "highest_NQR_line_MHz": 0.0014}}}, "structure": {"cell": {"a": 4.395, "c": 6.248}, "sites": [["Fr", "1a", 0, 0, 0], ["Rb", "1d", 0.5, 0.5, 0.5], ["H", "1b", 0, 0, 0.5], ["H", "1c", 0.5, 0.5, 0]], "relaxed_in": "r²SCAN+rVV10", "starting_structure": "a guess, made by putting other elements into another crystal's structure, with its cell estimated from like compounds, by learned potentials and a fit to DFT's volumes"}, "ground_state": {"method": "r²SCAN+rVV10", "program": "dft", "energy_above_hull_meV_per_atom": 25, "magnetic_order": "none"}, "run_times": {"this_property": ["r²SCAN+rVV10 single point with electric field gradients (4 atoms, 294 k-points): 9 s on 4 vCPUs (Intel Xeon)."]}}